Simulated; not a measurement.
{"step": "Ru(acac)2(CO)2* → Ru(acac)2(CO)* + CO*", "covered_by": "NH*, 9 in the cell, or 5.7 a nm²", "abbreviations": {"acac": "acetylacetonate, C5H7O2"}, "face": "Ru(0001)", "about": "Part of a network of reactions for the thermal atomic layer deposition of Ru on itself. The slab was cut from the crystal at rev-vdW-DF2's lattice (a = 2.711, c = 4.276 Å), and is 6.4 Å thick, with its lowest 50% of atoms held. In rev-vdW-DF2's tests of this slab with Cl, CO and an adatom, a finer k-mesh than the energies' moved an energy of adsorption by up to 0.01 eV (0.5%), a wider cell (where the site was the same) by 0.01 eV (0.6%), and more held layers by 0.07 eV (3.3%), where the percentages are of those energies' mean size.", "method": "Plane-wave PAW DFT in our DFT code. rev-vdW-DF2 made the structures and vibrations, from starts that learned potentials proposed, and r²SCAN+rVV10, optB88-vdW and RPBE are single points on those structures. optB88-vdW is close kin to rev-vdW-DF2, so their agreement shows little. RPBE has no dispersion, so it binds large fragments too weakly, to the slab and to each other. A star marks what is adsorbed. Energies are electronic, with no zero-point energy unless they say so. PET-MAD ran with D3 dispersion. The slab is Ru100, with its lowest 50 atoms held, in a cell of 1.59 nm² by 27.5 Å, with a dipole correction. Its k-mesh is 2×2 shifted for structures and 3×3 shifted for energies, which are extrapolated from a Gaussian smearing of 0.2 eV. Each energy had a search for lower electronic states. rev-vdW-DF2's also tested for a magnet, and the other methods have spin only where it found one. In a bond or a structure the slab's atoms are marked (s) and the layer's (l), and z is from the slab's highest atom under the layer alone. Atoms count as bonded within 1.22 times the sum of their covalent radii plus 0.1 Å, and hollows of different stacking aren't told apart. Wavenumbers are with the slab held still, so by the reduced mass the stretch of a bond to one of its atoms is too low, by up to about half where that atom is much the lighter. The layer is held still too, so the stretch of a heavy atom's bond to one of its light atoms can be several times too low. The layer's copies are spectators, and whatever the equation names is added to them. Every structure has that same count, which stay whole on the slab but are arranged anew, and its energy is taken against the layer alone, as its own search arranged it, which needn't be the lowest way. What is added can squeeze the spectators into the rest of a small cell, which can cost more than on a wide face at this coverage. Only a metal atom that is added, bare or in a complex, may bond to spectators, and not if one of its ligands is their like. Any other bond to one counts as another species, and so as another step. Whether such a layer would form, or last at a process's temperature, isn't tested here. Each reactant and product is at its lowest found, in a cell of its own with the whole layer. But Ru(acac)2(CO)2* was sought by landing the free molecule, so a lower form may lie behind a barrier. A path may pass through such a form, and the values still count from the given one.", "the_layer_alone_in_rev-vdW-DF2": {"copies_by_their_bonds": {"N to 3 Ru": 9}}, "search": "The learned potential PET-MAD began 18 scans and 40 guesses with the bonds half made, tried tops in 64 further arrangements of the spectators, and refined the lowest. DFT tried 3 of its lowest paths, and a lower one may exist. Moves between sites, of the spectators too, are taken to be faster than the step.", "known_errors": ["Against 15 barriers of small molecules on Ru, Rh, Ir and NiAl, derived from measurements (three are those of functionals that match molecular beams, one of them RPBE), the mean absolute error was 0.41 eV (46% of the mean size) in rev-vdW-DF2, 0.50 (55%) in r²SCAN+rVV10, 0.35 (39%) in optB88-vdW and 0.16 (18%) in RPBE. On average rev-vdW-DF2 put the 7 from the gas 0.56 eV (77%) too low, the 5 splittings on the surface 0.29 eV (31%) too low and the 3 recombinations 0.28 eV (22%) too high. In rev-vdW-DF2, 29 differences between them of over 0.2 eV (0.87 on average) were 58% off, and 86% had the right sign. So rev-vdW-DF2 missed our pass mark (0.2 eV and 25%, with differences under 50% off and 85% right in sign). RPBE met it. Trends between faces are barely tested. No measured case had a halogen, a precursor or a large ligand, or was on Mo or a silicide.", "In all 26 whole reactions that were checked against tabulated enthalpies (of metal halides, carbonyls and RuO₄), all four methods put the way from the gaseous precursor to the film too far uphill, by a mean 1.6 to 1.9 eV a molecule (47% to 57% of the mean size). Their spread doesn't show this error, and how it's shared among the steps is unknown.", "That check is of clean faces. Among spectators only two values were checked, water's binding among O on Ru and CO's barrier to burning among O on Rh (with 0.44 of a layer, against the measured 0.5), and the mean absolute error was 0.18 eV (20% of the mean size) in rev-vdW-DF2, 0.33 (37%) in r²SCAN+rVV10, 0.18 (21%) in optB88-vdW and 0.27 (30%) in RPBE. These are too few for a pass.", "A lower arrangement may exist. A fragment that is no step's reactant has seldom had such a start.", "Of 161 random states and tops on covered faces, a search twice as long from another seed found one lower by over 0.1 eV for 29 (18%), by 1.12 eV at most, and only a higher one for 25. It found one for 1 of the 2 that had none.", "In 14 random cases with no spin in the narrower cells, VASP's r²SCAN+rVV10 gave the saddles' heights over their two ends within 0.008 eV of this program's on average (1.0% of their mean size), and 0.04 eV at worst."], "outcome": "The top is a saddle that was converged on DFT's forces, with a negative curvature along its mode. DFT relaxations from its two sides gave the structures before and after it. Those could stop at 0.05 eV/Å, so either may be a shelf and no true minimum.", "top_above_the_reactants_eV": {"covered": {"rev-vdW-DF2": 0.23, "r²SCAN+rVV10": 0.27, "optB88-vdW": 0.22, "RPBE": 0.31, "range": "0.09 eV, 35% of their mean size (0.05 eV without RPBE)"}, "clean": {"rev-vdW-DF2": 0.1, "r²SCAN+rVV10": 0.24, "optB88-vdW": 0.02, "RPBE": 0.04}}, "top_above_the_free_molecule_eV": {"covered": {"rev-vdW-DF2": -2.07, "r²SCAN+rVV10": -2.69, "optB88-vdW": -2.08, "RPBE": 1.48, "range": "4.17 eV, 200% of their mean size (0.62 eV without RPBE)", "signs": "differ, but only by RPBE's"}, "clean": {"rev-vdW-DF2": -2.78, "r²SCAN+rVV10": -3.46, "optB88-vdW": -2.74, "RPBE": 0.56}}, "rise_of_the_top_from_the_clean_face_eV": {"rev-vdW-DF2": 0.71, "r²SCAN+rVV10": 0.77, "optB88-vdW": 0.66, "RPBE": 0.92, "range": "0.26 eV, 34% of their mean size (0.11 eV without RPBE)", "signs": "agree"}, "rates": {"about": "By transition-state theory, at kT/h over the highest in free energy of the top and the two sides, with no tunnelling, diffusion or count of equivalent paths. Where two fragments meet, a constant is per site, and is to be multiplied by both coverages. The adsorbate's atoms vibrate harmonically on a rigid slab, with imaginary modes and those under 50 cm⁻¹ raised to that, which understates the entropy of what is loosely bound. They leave out the layer's own vibrations and the entropy of its arrangements. The products apart have no energy here, so no rise to them is counted.", "°C": [200, 300, 400], "forward": {"rev-vdW-DF2_zero_point_change_to_the_top_eV": 0.0, "rev-vdW-DF2_prefactor_over_the_top_at_300_°C_per_s": "1.4e+12", "log10_rate_constant_per_s": {"rev-vdW-DF2": [9.7, 10.1, 10.4], "r²SCAN+rVV10": [9.3, 9.8, 10.2], "optB88-vdW": [9.8, 10.2, 10.5], "RPBE": [8.8, 9.4, 9.8], "range": [1.0, 0.8, 0.7], "range_without_RPBE": [0.5, 0.4, 0.3]}}, "from_the_gas": {"about": "Of an ideal gas that is trapped at every collision, and then either leaves or takes this step, on 15 sites a nm². It assumes a free way to where the path begins, which may be a ready hole in the layer, so the real chance may be orders of magnitude lower.", "collisions_per_site_and_s_at_10_Pa": [4300.0, 3900.0, 3600.0], "log10_chance_per_collision_if_the_way_in_is_free": {"rev-vdW-DF2": [0.0, 0.0, 0.0], "r²SCAN+rVV10": [0.0, 0.0, 0.0], "optB88-vdW": [0.0, 0.0, 0.0], "RPBE": [-24.3, -21.6, -19.7], "range": [24.3, 21.6, 19.7], "range_without_RPBE": [0.0, 0.0, 0.0]}}}, "in_rev-vdW-DF2": {"apart": {"Ru(acac)2(CO)2*": "Ru to 1 Ru; C to 1 Ru (×2); O to 1 Ru (×3); C to 2 Ru"}, "along_the_path": {"before": {"eV_against_the_top_on_the_structures_mesh": -0.06, "parting_Ru1–C32_Å": 2.18, "bonded": "Ru to 1 Ru; C to 1 Ru (×4); O to 1 Ru (×2)"}, "top": {"eV_against_the_top_on_the_structures_mesh": 0.0, "parting_Ru1–C32_Å": 2.67, "bonded": "Ru to 1 Ru; C to 1 Ru (×3); O to 1 Ru (×2); C to 2 Ru"}, "after": {"eV_against_the_top_on_the_structures_mesh": -0.26, "parting_Ru1–C32_Å": 3.29, "bonded": "Ru to 2 Ru; C to 1 Ru (×3); O to 1 Ru (×2); C to 3 Ru"}}, "at_the_top": {"bonds_to_the_slab_Å": {"Ru1–Ru(s)": [2.99], "C6–Ru(s)": [2.27], "O7–Ru(s)": [2.05], "C8–Ru(s)": [2.25], "C10–Ru(s)": [2.3], "O15–Ru(s)": [2.11], "C32–Ru(s)": [1.9, 2.46]}, "own_bonds_Å": {"C2–C6": 1.52, "Ru1–O7": 2.09, "C6–O7": 1.41, "C6–C8": 1.47, "C8–C10": 1.43, "C10–C11": 1.51, "Ru1–O15": 2.09, "C10–O15": 1.37, "C16–C20": 1.51, "Ru1–O21": 2.06, "C20–O21": 1.28, "C20–C22": 1.4, "C22–C24": 1.41, "C24–C25": 1.51, "Ru1–O29": 2.06, "C24–O29": 1.27, "Ru1–C30": 1.82, "C30–O31": 1.18, "C32–O33": 1.19}, "bader_charge_e": -1.31, "bader_charges_e": {"Ru1": 1.19, "C2": 0.02, "C6": 0.39, "O7": -1.0, "C8": -0.1, "C10": 0.46, "C11": 0.02, "O15": -1.06, "C16": 0.02, "C20": 0.74, "O21": -1.07, "C22": -0.07, "C24": 0.78, "C25": 0.01, "O29": -1.07, "C30": 0.85, "O31": -1.16, "C32": 0.7, "O33": -1.12}, "work_function_eV": {"the_layer_alone": 3.68, "with_it": 3.6}, "wavenumbers_cm-1": "77i 39 46 57 66 72 92 95 98 102 108 119 125 160 166 191 196 207 211 230 232 247 253 257 262 266 289 297 365 367 379 416 417 434 452 464 495 533 541 546 568 583 599 607 644 660 674 764 799 819 851 921 929 931 983 989 999 999 1008 1011 1013 1038 1136 1186 1186 1252 1259 1325 1337 1345 1346 1373 1402 1405 1410 1417 1422 1424 1431 1433 1457 1509 1551 1755 1872 2823 2908 2910 2931 2949 2986 3003 3005 3011 3025 3043 3048 3049 3101", "to_the_nearest_spectators_Å": ["O31–H(l) 2.17", "H27–H(l) 2.43", "H4–H(l) 2.66"], "structure_Å": "Ru1 0.00 0.00 2.71; C2 3.86 0.88 3.00; H3 3.42 0.72 4.00; H4 4.89 0.50 2.99; H5 3.89 1.96 2.78; C6 3.01 0.16 1.96; O7 1.74 0.74 1.83; C8 3.00 -1.31 2.04; H9 3.92 -1.73 2.46; C10 1.90 -2.22 2.01; C11 2.04 -3.55 2.70; H12 1.41 -4.33 2.23; H13 1.65 -3.44 3.74; H14 3.07 -3.92 2.73; O15 0.58 -1.85 1.92; C16 1.95 -1.36 6.35; H17 2.34 -0.37 6.65; H18 2.79 -1.92 5.90; H19 1.59 -1.89 7.23; C20 0.86 -1.18 5.31; O21 1.23 -0.50 4.29; C22 -0.39 -1.76 5.52; H23 -0.53 -2.32 6.44; C24 -1.48 -1.74 4.62; C25 -2.70 -2.56 4.94; H26 -3.58 -2.14 4.43; H27 -2.56 -3.60 4.59; H28 -2.89 -2.61 6.02; O29 -1.54 -1.12 3.51; C30 -0.44 1.59 3.46; O31 -0.66 2.63 3.98; C32 -2.36 0.62 1.64; O33 -3.18 0.76 2.49; Ru(s) -1.32 0.44 0.07; Ru(s) 4.02 0.49 -0.05; Ru(s) 1.39 0.52 -0.18; Ru(s) 2.73 -1.90 -0.12; Ru(s) 0.10 -1.86 -0.13; Ru(s) -4.02 0.46 -0.17; H(l) -1.31 3.69 2.20; H(l) -2.66 -3.25 2.19; H(l) 6.95 -1.01 2.22"}}, "notes": ["In RPBE the reactant lies above the free molecule at this structure, so barriers and rates from that state mean little there."], "doubts": ["The barrier to getting through the layer from the gas has no estimate here, and may be what limits this step."], "run_times": ["a search for a fragment's layers with the learned potential PET-MAD (162 atoms): 2,599 s on 16 vCPUs (AMD EPYC).", "anneals by molecular dynamics, and relaxations with a learned potential, and not DFT (118 atoms): 104 s on one shared H100.", "relaxations with a learned potential, and not DFT (118 atoms): 1 s on one shared H100.", "rev-vdW-DF2 relaxation of a slab in our DFT code, 4 runs (118 atoms): 101 to 317 s each on 16 vCPUs (AMD EPYC, Intel Xeon).", "rev-vdW-DF2 single point on a slab in our DFT code, with a search for lower electronic states, 3 runs (118 atoms): 50 to 2,722 s each on 16 vCPUs (AMD EPYC, Intel Xeon).", "a search for a fragment's poses with the learned potential PET-MAD (133 atoms): 1,183 s on 16 vCPUs (AMD EPYC).", "a search for a step's saddles with the learned potential PET-MAD, 2 runs (133 to 151 atoms): 1,164 to 2,697 s each on 16 vCPUs (AMD EPYC).", "a search for a fragment's poses among spectators with the learned potential PET-MAD (151 atoms): 655 s on 16 vCPUs (AMD EPYC).", "rev-vdW-DF2 search for a saddle and its ends in our DFT code, with the learned potential PET-MAD choosing the steps (151 atoms): 4,147 s on 16 vCPUs (Intel Xeon).", "r²SCAN+rVV10 single point on a slab in our DFT code, with a search for lower electronic states, 2 runs (118 to 151 atoms): 401 to 587 s each on 16 vCPUs (AMD EPYC).", "optB88-vdW single point on a slab in our DFT code, with a search for lower electronic states, 2 runs (118 to 151 atoms): 131 to 212 s each on 16 vCPUs (AMD EPYC, Intel Xeon).", "RPBE single point on a slab in our DFT code, with a search for lower electronic states, 2 runs (118 to 151 atoms): 74 to 150 s each on 16 vCPUs (AMD EPYC, Intel Xeon).", "a run of our DFT code that needed more memory (151 atoms): 548 s on 16 vCPUs (AMD EPYC).", "rev-vdW-DF2 single point on a slab in our DFT code, with a search for lower electronic states (151 atoms): 535 s on 32 vCPUs (AMD EPYC).", "rev-vdW-DF2 force constants of an adsorbate by finite differences in our DFT code, 6 runs (151 atoms): 2,209 to 6,652 s each on 16 vCPUs (AMD EPYC, Intel Xeon)."]}